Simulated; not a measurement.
{"formula": "Rb5Nb3OF18", "space_group": "I4cm", "property": "effective masses", "method": {"name": "r²SCAN without spin–orbit coupling or phonons, as the bare bands' conductivity masses, averaged over each edge's carriers at 300 K", "program": "The DFT code and BoltzTraP2 26.3.1", "known_error": "We have no test on bands as narrow as its holes', whose masses depend strongly on the functional, and whose real carriers often hop as small polarons, while in our tests the electrons' masses of 12 semiconductors were 8% off HSE06's."}, "notes": ["A carrier's mass is the harmonic mean over directions.", "The distance to the next band is the least at one k-point, among the states within 0.1 eV of the edge.", "A density-of-states mass gives the effective density of states at 300 K, and can lie under the conductivity mass where a band isn't parabolic.", "Values are capped at 50 mₑ. A heavier mass is only rough, and the interpolation's noise can make it far too light.", "Coordinates of k are in the reciprocal axes of the conventional cell.", "The remaining notes are on the crystal's structure and ground state.", "In a wide-gap oxide of Ti, V, Nb, Ta, Mo or W, the gap in r²SCAN is typically 0 to 15% below the measured edge of absorption, by our tests."], "values": {"electron_mass_mₑ": 1.8, "electron_masses_by_direction_mₑ": {"in the ab plane": "over 50", "along c": 0.59}, "electron_density_of_states_mass_mₑ": 8.2, "effective_density_of_conduction_states_at_300_K_per_cm3": 5.9e+20, "conduction_bottom_at": "zone-boundary point k = (0.5, 0.5, 0)", "distance_to_the_next_conduction_band_eV": 0.0, "hole_mass_mₑ": "over 50", "hole_masses_by_direction_mₑ": {"in the ab plane": "over 50", "along c": "over 50"}, "hole_density_of_states_mass_mₑ": 21, "effective_density_of_valence_states_at_300_K_per_cm3": 2.5e+21, "valence_top_at": "zone-boundary point k = (1, 0, 0)", "distance_to_the_next_valence_band_eV": 0.0}, "structure": {"cell": {"a": 15.425, "c": 7.81}, "sites": [["Rb", "4b", 0.5, 0, 0], ["Rb", "16d", 0.0835, 0.2216, 0.2224], ["Nb", "4a", 0, 0, 0.4964], ["Nb", "8c", 0.1558, 0.6558, 0.2621], ["O", "4a", 0, 0, 0.2677], ["F", "8c", 0.1352, 0.6352, 0.5062], ["F", "8c", 0.143, 0.643, 0.0157], ["F", "8c", 0.2396, 0.7396, 0.1719], ["F", "16d", 0.0287, 0.3596, 0.7463], ["F", "16d", 0.0456, 0.1158, 0.5257], ["F", "16d", 0.1101, 0.2311, 0.8328]], "relaxed_in": "r²SCAN", "starting_structure": "a calculated one from the Materials Project"}, "ground_state": {"method": "r²SCAN", "program": "dft", "energy_above_hull_meV_per_atom": 0, "magnetic_order": "none"}, "notes_on_the_results": {"notes": ["The conduction band comes within 0.02 eV of its bottom at the zone-boundary point k = (1, 0, 0) too.", "Electrons, whose edge lies at the zone-boundary point k = (0.5, 0.5, 0): over 44000 mₑ in the ab plane and 0.59 along c, with a harmonic mean of 1.77. Their band comes within 0.02 eV of that edge at the zone-boundary point k = (1, 0, 0), where the gap counts as direct. Their density-of-states mass, with all bands and valleys, is 8.21 mₑ. Two bands meet at the edge, to within 5 meV.", "Holes, whose edge lies at the zone-boundary point k = (1, 0, 0): 89 mₑ in the ab plane and 220 along c, with a harmonic mean of 110. Their density-of-states mass, with all bands and valleys, is 21.3 mₑ. At the edge's own wavevector, the next band lies 0.04 eV lower. Among the states within 0.1 eV of the edge, that vertical distance falls to zero."]}, "run_times": {"this_property": ["r²SCAN single point with band energies, 6 runs (54 atoms, 3×3×3 k-mesh): from 16 s (bands at 1 k-point) to 6.5 min (bands at 320 k-points) on 16 vCPUs (AMD EPYC), summing to 19 min.", "BoltzTraP2, band interpolation and Boltzmann transport (54 atoms, 23 bands, 323 irreducible k-points): 5 s on 4 vCPUs (AMD EPYC).", "Together these used 5.1 vCPU-hours."]}}